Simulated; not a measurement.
{"formula": "RbSr(CO3)F", "space_group": "P-6m2", "property": "lattice thermal conductivity", "of": {"temperature_K": 300}, "method": {"name": "the phonons' Boltzmann equation with three-phonon, four-phonon and isotope scattering, and wave-like tunnelling between branches, on forces from r²SCAN", "program": "The DFT code, phono3py 4.13 and FourPhonon 1.3, with our own scripts for the force constants", "known_error": "In our tests near 300 K, some in PBEsol, crystals that were too anharmonic for this method or had imaginary modes came out at 0.3 to 4 times the measured value."}, "notes": ["Wavevectors q are in the reciprocal axes of the conventional cell.", "The remaining notes are on the crystal's structure and ground state.", "The gap in r²SCAN is typically 20 to 30% too narrow, by our tests."], "caution": "Some of these results are doubtful; see the notes after them.", "structure": {"cell": {"a": 5.291, "c": 4.794}, "sites": [["Rb", "1a", 0, 0, 0], ["Sr", "1d", "1/3", "2/3", 0.5], ["C", "1f", "2/3", "1/3", 0.5], ["O", "3k", 0.8073, 0.1927, 0.5], ["F", "1c", "1/3", "2/3", 0]], "relaxed_in": "r²SCAN", "starting_structure": "a measured one from the Crystallography Open Database"}, "values": {"conductivity_W_per_m_K": null}, "ground_state": {"method": "r²SCAN", "program": "dft", "energy_above_hull_meV_per_atom": 0, "magnetic_order": "none"}, "notes_on_the_results": {"notes": ["The conductivity isn't settled, since the calculation gives its phonons a mean width of 15.0% of their frequencies, counting none as over 100%, which is too wide for the method, whose limit is 8%. That width may be the method's error, since the crystal has stiff bonds, with phonons up to 1518 cm⁻¹, and where such bonds swing, as in a molecular ion, this method can overstate four-phonon scattering. Without four-phonon scattering, whose calculated rates are unsure once they are so high, the mean width would be 3.8%. The fitted force constants give no imaginary phonon.", "The solution itself came to 1.01 W/(m K), as a mean over directions. That and the figures below may be far off, and count as no values. In our tests, crystals that were too anharmonic mostly came out at 0.4 to 0.9 times their measured conductivities, but CuI at 4 times. The force constants were fitted to the forces in 114 randomly displaced supercells, with Born charges found by perturbation theory with r²SCAN.", "By direction, the solution came to 0.92 W/(m K) in the plane of a and b, and 1.20 along c.", "The heat capacity is 1.85 MJ/(m³ K). In displacements as large as classical thermal motion's, the cubic forces are 14% of the harmonic ones. The strongest bonds set that figure, which says little of a loosely held atom. Over all the modes, most of which carry little heat, the phonons' widths are on average 15.0% of their frequencies, and would be 3.8% without four-phonon scattering. Four-phonon collisions make 41% of the scattering of those that carry the heat.", "Half of the heat is carried by phonons below 49 cm⁻¹, and nine tenths below 234, in a spectrum that reaches 1518 and whose widest gap runs from 1073 to 1434. Half is carried by free paths of over 6.0 nm, in modes that hold 1.1% of the heat capacity. Half is carried by phonons that are faster than 2.2 km/s, and half by those that live longer than 2.6 ps. These medians follow whichever modes still carry the heat, so more scattering can raise them.", "By frequency, in steps of 50 cm⁻¹ from zero, the shares of the heat are 50, 20, 8, 6, 6, 1, 2 and 5%. By branch, counted from the lowest at each wavevector, the first 6 carry 25, 22, 21, 2, 2 and 4%, and the other 15 together 24%.", "These are the 8 modes with the largest shares of the heat on this mesh of 1,573 wavevectors, each with its number of equivalent wavevectors, its frequency, speed and lifetime, and their joint share: branch 3 at q = (1/11, 0, 1/13), ×12, 39 cm⁻¹, 4.3 km/s, 6.2 ps, 6.3%; branch 1 at q = (1/11, 0, 0), ×6, 15 cm⁻¹, 2.2 km/s, 31 ps, 5.1%; branch 3 at q = (1/11, 0, 0), ×6, 32 cm⁻¹, 4.6 km/s, 5.7 ps, 4.1%; branch 1 at q = (0, 0, 1/13), ×2, 12 cm⁻¹, 2.2 km/s, 72 ps, 3.4%; branch 2 at q = (0, 0, 1/13), ×2, 12 cm⁻¹, 2.2 km/s, 72 ps, 3.4%; branch 2 at q = (1/11, 0, 0), ×6, 18 cm⁻¹, 2.7 km/s, 13 ps, 3.2%; branch 2 at q = (1/11, 0, 1/13), ×12, 26 cm⁻¹, 2.9 km/s, 6.6 ps, 3.0%; branch 1 at q = (1/11, 0, 1/13), ×12, 22 cm⁻¹, 2.5 km/s, 8.5 ps, 3.0%. The modes nearest Γ also stand for the longer waves that the mesh misses, so their shares, and those of the lowest frequencies, depend on the mesh. The four-phonon rates are sampled at random, so the lifetime and share of a mode that is scattered mostly that way can be far off.", "It would be 89% higher without four-phonon scattering, the same with one isotope of each element, and the same by relaxation times, which treat every collision as resisting the flow. The rise without four-phonon scattering is more than those collisions' share suggests, partly since it rests on modes with little other scattering, which are sampled coarsely. Tunnelling between modes gives 24% of it, or 0.24 W/(m K), which is left out of the shares of the heat above. Our own correction for the longest sound waves, which phono3py's mesh samples poorly, gives 10% of the conductivity. In grains of 100 nm, whose walls scatter every phonon, it is 0.89 W/(m K), or 88% as much. That includes 0.24 W/(m K) of tunnelling, which was calculated again with the walls' scattering added to the modes' widths. Of the heat in those grains, tunnelling aside, half is carried below 57 cm⁻¹ and nine tenths below 240, and the lowest three branches carry 63%. With tunnelling, the conductivity within such a grain is 0.82 W/(m K) along a, 0.82 along b and 1.03 along c. Tunnelling isn't calculated again for the mean values without four-phonon scattering and with one isotope of each element, but is held at 0.24 W/(m K).", "By the fitted force constants, the lowest optical mode at Γ is 90 cm⁻¹, moving the atoms mostly perpendicular to c, with 64% of its kinetic energy on Rb, 16% on Sr and 13% on F; and the lowest mode of the waves that double the cell, at L, is 55 cm⁻¹, with 56% of its kinetic energy on Rb, 19% on F and 17% on O. A mode can be low because its atoms are heavy, so these shares needn't show which atom is held most loosely.", "At 300 K its phonons are strongly damped. Heat then also shifts their frequencies, which is left out, and can change the value by a third or more. The widths and the four-phonon share may be too high, and the conductivity too low, since the crystal has stiff bonds, with phonons up to 1518 cm⁻¹, and where such bonds swing, as in a molecular ion, this method can overstate four-phonon scattering.", "A separate calculation of its harmonic spectrum, by frozen waves, found no imaginary mode at its own wavevectors."]}, "run_times": {"this_property": ["Drawing of randomly displaced supercells: 1 s on 4 vCPUs (AMD EPYC).", "r²SCAN single point, 118 runs: from 7 s (21 atoms, 12 k-points) to 27 s (35 atoms, 12 k-points) on 4 vCPUs (AMD EPYC), summing to 26 min.", "r²SCAN DFPT permittivity and Born charges with their ground state (7 atoms, 5×5×5 k-mesh, further k-points of its own for the field's response): 15 s on 4 vCPUs (AMD EPYC).", "phono3py and FourPhonon, phonon Boltzmann transport with three-phonon scattering and randomly sampled four-phonon processes, after a fit of force constants to given forces (7 atoms, 1,573 three-phonon q-points): 3.0 min on 16 vCPUs (AMD EPYC).", "Together these used 2.6 vCPU-hours."]}}